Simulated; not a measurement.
{"formula": "Nd3NiGaS7", "space_group": "P6_3", "property": "altermagnetism and spin splitting", "method": {"name": "r²SCAN", "program": "our DFT code", "known_error": "Its classing of a given order agreed with a second analysis for all 137 antiferromagnets in our tests, and r²SCAN overstated the largest splitting by 40% in the one metal that we set against photoemission (Yang et al., arXiv:2405.12575)."}, "notes": ["These values belong to the calculated collinear order, which may well not be the real one, and another order would have others.", "A mean splitting is over a k-mesh with points where symmetry allows no splitting, which in our tests made it typically 5% too low, and can hide most of a small one.", "The class leaves out the moments of the 4f electrons that are held in the core, and so holds only while those have no order of their own.", "The remaining notes are on the crystal's structure and ground state.", "Nd is calculated as trivalent, with its 4f electrons held in the core, so their moment and levels are left out. Its PAW file is pslibrary's, regenerated with an added f projector that was set by agreement with VASP.", "r²SCAN can choose the wrong magnetic order, or give one to a crystal that really has none."], "caution": "Some of these results are doubtful; see the notes after them.", "values": {"is_altermagnet_without_4f_moments": true, "largest_spin_moment_within_a_sphere_without_4f_moments_μB": 1.39, "wave_type": "g", "mean_splitting_in_the_top_1_eV_of_filled_states_eV": 0.02, "mean_splitting_in_the_bottom_1_eV_of_empty_states_eV": 0.009, "largest_splitting_in_those_filled_states_eV": 0.092, "is_clearly_below_other_sorts_of_order": false, "best_other_order_less_best_altermagnet_meV_per_magnetic_atom": -0.1}, "structure": {"cell": {"a": 9.881, "c": 6.208}, "sites": [["Nd", "6c", 0.1554, 0.3757, 0], ["Ni", "2a", 0, 0, 0.3222], ["Ga", "2b", "1/3", "2/3", 0.4235], ["S", "2b", "1/3", "2/3", 0.7846], ["S", "6c", 0.0915, 0.5686, 0.2765], ["S", "6c", 0.0962, 0.2265, 0.5836]], "relaxed_in": "r²SCAN", "starting_structure": "a calculated one from the Materials Project"}, "ground_state": {"method": "r²SCAN", "program": "our DFT code", "energy_above_hull_meV_per_atom": 0, "magnetic_order_without_4f_moments": "antiferromagnetic"}, "notes_on_the_results": {"notes": ["In the calculated order, spins are opposed in all of the Ni–Ni pairs at 3.10 Å. The real crystal's pattern can be another.", "It is an altermagnet, of g-wave type. No translation or inversion takes one spin's atoms to the other's, but a sixfold screw rotation does. So the two spins' bands are split, with a sign that changes across four surfaces through Γ. Of the orders that were searched, the best that isn't an altermagnet lies within 0.5 meV per Ni of it, which is too close to rank. That compares the best order of each sort on the structure and k-points of the search's rougher runs, and so leaves out what each gains by relaxing. The two oppose about the same shares of the near pairs of spins, so a list of orders by those shares may show them as one. An order that alternates from cell to cell is no altermagnet. For each of the 3 distinct ways to double the cell, the one that is most like this order was also run, with no atom moved from this order's own relaxed structure. The lowest of those, which alternates across the (100) planes, lies within 0.5 meV per Ni of it, which is too close to rank. The energy that is given for the best other order counts the lowest of the doubled cells too.", "The splittings leave out spin–orbit coupling, and are between each band and the same band of the other spin at its k-point. The largest splitting found in the top 1 eV of the filled states is 0.092 eV, between −0.26 and −0.17 eV from the valence top, at a point near k = (0.27, 0, 0.29). Bands are paired in order of energy, which understates a splitting where they cross. Here k is in the reciprocal axes of the conventional cell.", "The remaining notes are on the crystal's structure and ground state.", "Without a U, the gap in r²SCAN of a compound with moments on an open d shell can be several times too narrow."]}, "run_times": {"this_property": ["Our DFT code, r²SCAN single point, 4 runs (spin-polarised): from 39 s (24 atoms, 96 k-points) to 1.7 min (48 atoms, 48 k-points) on 16 vCPUs (AMD EPYC), summing to 4.5 min."]}}